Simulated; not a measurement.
{"formula": "BaW2O6", "space_group": "C2/m", "property": "lattice thermal conductivity", "of": {"temperature_K": 600}, "method": {"name": "the phonons' Boltzmann equation with three-phonon, four-phonon and isotope scattering but none by spins, and wave-like tunnelling between branches, on forces from r²SCAN+U", "program": "The DFT code, phono3py 4.13 and FourPhonon 1.3, with our own scripts for the force constants", "known_error": "In our test of r²SCAN near 300 K on 7 crystals with such strongly damped phonons, it was typically a factor of 1.4 from the measured value, and mostly too low. None of those was a metal or a magnet, or held hydrogen."}, "notes": ["The crystal is taken as perfectly ordered, and any mixing of its elements on one kind of site, as in a solid solution, would usually lower the conductivity, and greatly if their masses differ widely.", "The conductivity is a mean over directions, for the perfect lattice as it is at 0 K, whether or not that survives to this temperature.", "The force constants were fitted to the forces in 158 randomly displaced supercells, with Born charges found by perturbation theory with PBEsol+U, on the crystal as relaxed in that, with a U of 6.2 eV on W.", "The forces are those of the ferromagnetic state that was calculated, at 0 K. Heat that the spins carry is left out, and so is their scattering of phonons. That scattering would lower the lattice's part, above all where the spins are disordered. In our test at 300 K, MnF₂, MnO and MnTe, and NiO and Fe₂O₃ with a U, came out at 0.7 to 1.4 times their measured conductivities, but Cr₂O₃ at 3.4 times.", "The strongest bonds set the cubic forces' share, which says little of a loosely held atom.", "The carriers' medians are weighted by the heat that each mode carries, and that of the free path needn't be the product of the other two. These medians follow whichever modes still carry the heat, so more scattering can raise them.", "Branches are counted from the lowest at each wavevector.", "The phonons' mesh has 1,210 wavevectors, and a listed mode's share of the heat is that of all its equivalent wavevectors together. The modes nearest Γ also stand for the longer waves that the mesh misses, so their shares, and those of the lowest frequencies, depend on the mesh.", "Tunnelling between branches is in the conductivity, and is left out of the shares of the heat and of the medians.", "The grains' walls are taken to scatter every phonon. The values by axis within one grain have the bulk crystal's tunnelling.", "The heat capacity and the diffusivity too are the vibrations' alone.", "Wavevectors q are in the reciprocal axes of the conventional cell.", "The values leave out spin–orbit coupling.", "The remaining notes are on the crystal's structure and ground state.", "The gap in r²SCAN+U may be too narrow, but a U on Mo or W can also open a gap in a crystal that is really a metal.", "The magnetic orders were compared without spin–orbit coupling, which is strong on W, and can change which is lowest.", "r²SCAN+U can choose the wrong magnetic order, or give one to a crystal that really has none.", "A U can give moments to a compound with one d electron that really has none, as it does the metal SrVO₃, and VO₂, whose ions really pair."], "caution": "Some of these results are doubtful; see the notes after them.", "structure": {"cell": {"a": 5.131, "b": 9.695, "c": 5.674, "beta": 92.83}, "sites": [["Ba", "2a", 0, 0, 0], ["W", "4h", 0, 0.3424, 0.5], ["O", "4i", 0.3948, 0, 0.697], ["O", "8j", 0.1922, 0.1902, 0.3121]], "relaxed_in": "r²SCAN+U (U = 3 eV on W)", "starting_structure": "a calculated one from the Alexandria database"}, "values": {"conductivity_W_per_m_K": 1.9, "conductivity_by_axis_W_per_m_K": {"a": 2.2, "b": 2.3, "c": 1.2}, "principal_conductivities_W_per_m_K": [1.2, 2.2, 2.3], "isotopically_pure_conductivity_W_per_m_K": 1.9, "conductivity_in_100_nm_grains_W_per_m_K": 1.7, "conductivity_by_axis_within_one_100_nm_grain_W_per_m_K": {"a": 2.0, "b": 2.1, "c": 1.0}, "frequency_below_which_heat_is_carried_in_100_nm_grains_cm-1": {"50%": 58, "90%": 405}, "percent_of_heat_by_the_lowest_three_branches_in_100_nm_grains": 61, "lattice_thermal_diffusivity_mm2_per_s": 0.78, "isochoric_heat_capacity_MJ_per_m3_K": 2.45, "heat_carriers": {"median_free_path_nm": 5.3, "median_speed_km_per_s": 2.2, "median_lifetime_ps": 2.8, "percent_of_heat_capacity_that_carries_half_the_heat": 2.8}, "frequency_below_which_heat_is_carried_cm-1": {"50%": 52, "90%": 312}, "percent_of_heat_by_frequency_cm-1": {"0 to 100": 72, "100 to 200": 11, "200 to 300": 6, "300 to 400": 1, "400 to 500": 3, "500 to 600": 3, "over 600": 4}, "percent_of_heat_by_branch": {"1": 21, "2": 23, "3": 22, "4": 3, "5": 3, "6": 2, "7 to 27": 26}, "modes_that_carry_the_most_heat": [{"branch": 3, "at": "q = (0, 1/5, 0)", "equivalent_wavevectors": 2, "frequency_cm-1": 35, "speed_km_per_s": 5.0, "lifetime_ps": 14, "percent_of_heat": 2.3}, {"branch": 3, "at": "q = (1/11, 0, 0)", "equivalent_wavevectors": 2, "frequency_cm-1": 29, "speed_km_per_s": 4.9, "lifetime_ps": 16, "percent_of_heat": 2.2}, {"branch": 3, "at": "q = (0, 0, 1/11)", "equivalent_wavevectors": 2, "frequency_cm-1": 19, "speed_km_per_s": 3.5, "lifetime_ps": 33, "percent_of_heat": 2.0}, {"branch": 3, "at": "q = (1/11, 1/5, 0)", "equivalent_wavevectors": 4, "frequency_cm-1": 47, "speed_km_per_s": 5.0, "lifetime_ps": 6.2, "percent_of_heat": 1.6}, {"branch": 2, "at": "q = (1/11, 0, 0)", "equivalent_wavevectors": 2, "frequency_cm-1": 15, "speed_km_per_s": 3.0, "lifetime_ps": 27, "percent_of_heat": 1.4}, {"branch": 3, "at": "q = (0, 1/5, 1/11)", "equivalent_wavevectors": 4, "frequency_cm-1": 40, "speed_km_per_s": 4.7, "lifetime_ps": 5.3, "percent_of_heat": 1.2}, {"branch": 1, "at": "q = (0, 1/5, 1/11)", "equivalent_wavevectors": 4, "frequency_cm-1": 18, "speed_km_per_s": 2.6, "lifetime_ps": 16, "percent_of_heat": 1.2}, {"branch": 3, "at": "q = (1/11, 1/5, −1/11)", "equivalent_wavevectors": 4, "frequency_cm-1": 46, "speed_km_per_s": 4.5, "lifetime_ps": 5.6, "percent_of_heat": 1.1}], "heat_capacity_weighted_anharmonic_linewidth_percent_of_frequency": 5.3, "cubic_forces_at_classical_thermal_displacements_percent_of_harmonic": 22, "four_phonon_percent_of_heat_carrying_phonons_scattering": 14, "tunnelling_percent_of_conductivity": 19}, "ground_state": {"method": "r²SCAN+U", "program": "dft", "energy_above_hull_meV_per_atom": 68, "magnetic_order": "ferromagnetic", "kind_of_order_is_decided_in_this_method": false}, "notes_on_the_results": {"notes": ["The direction of the lowest principal value lies 10° from c.", "The conductivity would be 15% higher without four-phonon scattering, and unchanged in the relaxation-time approximation.", "Our own correction for the longest sound waves, which phono3py's mesh samples poorly, gives 7% of the conductivity.", "Tunnelling isn't calculated again for the mean values without four-phonon scattering, with one isotope of each element and in grains, but is held at 0.37 W/(m K).", "By the fitted force constants, the lowest optical mode at Γ is 81 cm⁻¹, moving the atoms mostly along a, with 76% of its kinetic energy on Ba and 16% on W; and the lowest mode of the waves that double the cell, at q = (1/2, 1/2, 1/2), is 18 cm⁻¹, with 42% of its kinetic energy on Ba, 42% on W and 16% on O. Under 40 cm⁻¹ the fit can be off by tens of cm⁻¹, and can hide a weak instability.", "At 600 K its phonons are strongly damped. Heat then also shifts their frequencies, which is left out, and can change the value by a third or more.", "A separate calculation of its harmonic spectrum, by frozen waves, found no imaginary mode at its own wavevectors.", "The remaining notes are on the crystal's structure and ground state.", "The magnetic order is undecided, since the lowest states are too close to rank with confidence.", "The gap depends on the order: in r²SCAN+U and on the same k-points, another state, with opposed spins and no net moment, has a gap that is 0.10 eV wider.", "A U works against bonds between atoms of Mo or W, and favours moments in their place: in our tests with r²SCAN, it removed the pairs of MoO₂'s measured structure, and took the real La₂Mo₂O₇ from 9 to 67 meV per atom above the hull. Here such atoms have moments and lie near enough to bond, so those moments, the structure and any gap may be false, and the crystal may seem more stable than it is."]}, "run_times": {"this_property": ["Drawing of randomly displaced supercells: 1 s on 4 vCPUs (AMD EPYC).", "r²SCAN+U single point, 148 runs (spin-polarised): from 16 s (27 atoms, 18 k-points) to 71 s (45 atoms, 3×3×3 k-mesh) on 16 vCPUs, summing to 68 min.", "r²SCAN+U single point, 14 runs (27 atoms, 12 k-points, spin-polarised): 36 to 43 s each on 4 vCPUs (AMD EPYC), summing to 9.2 min.", "PBEsol+U single point, 5 runs (9 atoms, spin-polarised): from 5 s (36 k-points, light settings) to 18 s (300 k-points) on 4 vCPUs (AMD EPYC), summing to 50 s.", "PBEsol+U search for the lowest filling of the orbitals, 2 runs (9 atoms, 3×3×3 k-mesh, spin-polarised, light settings): 3 to 32 s each on 4 vCPUs (AMD EPYC).", "PBEsol+U relaxation (9 atoms, 60 k-points, spin-polarised, 8 steps): 23 s on 4 vCPUs (AMD EPYC).", "PBEsol+U single point with band energies (9 atoms, 300 k-points, bands at 153 k-points, spin-polarised): 14 s on 16 vCPUs (AMD EPYC).", "PBEsol+U single point with band energies, 2 runs (9 atoms, 300 k-points, spin-polarised): 14 s (bands at 10 k-points) and 18 s (bands at 36 k-points) on 4 vCPUs (AMD EPYC).", "PBEsol+U DFPT permittivity and Born charges with their ground state (9 atoms, 108 k-points, spin-polarised): 1.8 min on 16 vCPUs (AMD EPYC).", "phono3py and FourPhonon, phonon Boltzmann transport with three-phonon scattering and randomly sampled four-phonon processes, after a fit of force constants to given forces (9 atoms, 1,210 three-phonon q-points): 6.4 min on 16 vCPUs (AMD EPYC).", "Together these used 21 vCPU-hours."]}}